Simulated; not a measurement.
{"formula": "CaTiF6", "space_group": "R-3", "property": "refractive index and optical absorption", "method": {"name": "r²SCAN by independent particles, moved to HSE06's gap, without excitons, local fields, phonons or spin–orbit coupling", "program": "dft", "known_error": "In our tests on 54 crystals with direct gaps over 1.2 eV, it missed the refractive index measured below the gap by 3% on average, while Abbe numbers were about a quarter too high, and absorption near the edge was often only half the measured."}, "notes": ["The onsets share the error of HSE06's gap. We have no test on such crystals, and in our tests on other compounds of early transition metals HSE06 was usually wider than the measured gap, mostly an edge of absorption, by 0.4 to 1.0 eV.", "Coordinates of k are in the reciprocal axes of the conventional cell.", "The remaining notes are on the crystal's structure and ground state.", "The gap of a halide in r²SCAN is typically 25 to 35% too narrow, by our tests."], "caution": "The crystal's structure or ground state is in some doubt; see the notes after the results.", "values": {"refractive_index_at_long_wavelengths": 1.46, "electronic_permittivity": 2.14, "refractive_index_at_589_nm": 1.48, "refractive_index_at_589_nm_by_polarisation": {"across c": 1.47, "along c": 1.48}, "birefringence_at_long_wavelengths": 0.002, "birefringence_at_589_nm": 0.002, "abbe_number": 52, "onset_of_direct_absorption_at_1_per_μm_eV": 7.27, "onset_above_band_gap_eV": 0.08, "onset_of_direct_absorption_at_10_per_μm_eV": 7.59, "direct_absorption_at_589_nm_per_μm": 0, "efficiency_of_an_ideal_solar_cell_0.5_μm_thick_by_direct_absorption_percent": 0.0}, "structure": {"cell": {"a": 5.607, "c": 14.316}, "sites": [["Ca", "3a", 0, 0, 0], ["Ti", "3b", 0, 0, 0.5], ["F", "18f", 0.102, 0.3665, 0.0912]], "relaxed_in": "r²SCAN", "starting_structure": "a calculated one from the Open Quantum Materials Database"}, "ground_state": {"method": "r²SCAN", "program": "dft", "energy_above_hull_meV_per_atom": 0, "magnetic_order": "none"}, "notes_on_the_results": {"notes": ["Every transition is moved up by 1.69 eV, which makes the least direct gap 7.20 eV, as in HSE06. That is also its band gap, to within 0.02 eV.", "The transition across r²SCAN's least direct gap, at the zone-boundary point k = (0, 0.5, 1), is forbidden or nearly so: its Kane energy 2|p|²/m is under 0.01 eV. The first transition at that point whose mean Kane energy is 1 eV or more lies 0.41 eV higher.", "The polarisations' onsets lie close together: their spread, from where one reaches 1 per μm to where all do, is 0.01 eV.", "Up to 14 eV, the mean ε₂, smoothed by 0.1 eV, has 5 peaks, of which the lowest in energy and the most prominent are 6.0 at 7.8 eV, 0.80 at 8.8 eV, 2.6 at 10.4 eV and 4.9 at 11.4 eV.", "The remaining notes are on the crystal's structure and ground state.", "The crystal's relaxation moved far from the starting structure."]}, "run_times": {"this_property": ["HSE06 single point with band energies (8 atoms, 50 k-points, bands at 2 k-points): 12 s on 16 vCPUs (AMD EPYC).", "r²SCAN single point with independent-particle optics (8 atoms, 5×5×5 k-mesh, 72 bands, k·p interpolation between the k-points): 21 s on 4 vCPUs (AMD EPYC).", "r²SCAN single point with independent-particle optics (8 atoms, 5×5×5 k-mesh, 1 k-point for the optics, 29 empty bands): 8 s on 4 vCPUs (AMD EPYC).", "Together these used 5.1 vCPU-minutes."]}}